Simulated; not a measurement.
{"formula": "Li2CuW2O8", "space_group": "P-1", "property": "magnetic ground state among collinear orders", "method": {"name": "r²SCAN+U (U = 3 eV on Cu and 3 eV on W)", "program": "dft", "known_error": "It can choose the wrong order, or give one to a crystal that really has none, and on three antiferromagnets of divalent Cu in our tests, r²SCAN with a U made the strongest coupling 1.3 to 1.9 times the measured one. Its competing phases and elements may have used one too. Put on one zero, their energies agreed within 0.13 meV per atom in nine of ten, but about one magnetic run in fifty ended in another state."}, "notes": ["The moments are spins alone, and a site's is that within a sphere whose radius is about 0.4 of its atom's shortest bond.", "A label such as O2 counts that element's sites, in the structure's order.", "The values with spin–orbit coupling rest on a further run, with no atom moved and the spins started along c. All the others leave it out.", "In our tests on ten oxides and oxychlorides of divalent Cu, the gap in r²SCAN with a U missed measured ones by 0.4 eV on average, and was from 1.0 too narrow to 0.4 too wide."], "caution": "Some of these results are doubtful; see the notes after them.", "values": {"magnetic_order": "antiferromagnetic", "kind_of_order_is_decided_in_this_method": true, "net_moment_μB_per_formula_unit": 0.0, "site_moments_μB": {"Cu": [0.73, -0.73], "O2": [0.05, -0.05], "O3": [0.04, -0.04]}, "with_spin_orbit": {"sizes_of_spin_moments_μB": {"Cu": 0.73}}, "without_it_on_the_same_k_points": {"sizes_of_spin_moments_μB": {"Cu": 0.73}}, "list_of_orders": [{"order": "the ground state's order (spins opposed in none of the Cu–Cu pairs at 4.99 Å, all at 5.46 Å and none at 5.87 Å)", "energy_meV_per_magnetic_atom": -1.3}, {"order": "spins opposed in all of the Cu–Cu pairs at 4.99 Å, all at 5.46 Å and none at 5.87 Å", "energy_meV_per_magnetic_atom": -1.1}, {"order": "spins opposed in all of the Cu–Cu pairs at 4.99 Å, all at 5.46 Å and all at 5.87 Å", "energy_meV_per_magnetic_atom": -1.0}, {"order": "spins opposed in none of the Cu–Cu pairs at 4.99 Å, all at 5.46 Å and all at 5.87 Å", "energy_meV_per_magnetic_atom": -0.9}, {"order": "parallel spins", "energy_meV_per_magnetic_atom": 0}]}, "structure": {"cell": {"a": 4.988, "b": 5.464, "c": 5.872, "alpha": 71.4, "beta": 85.48, "gamma": 66.54}, "sites": [["Li", "2i", 0.4399, 0.0786, 0.2293], ["Cu", "1a", 0, 0, 0], ["W", "2i", 0.2254, 0.5378, 0.6619], ["O", "2i", 0.1608, 0.2924, 0.433], ["O", "2i", 0.2233, 0.2302, 0.9114], ["O", "2i", 0.2619, 0.7508, 0.8218], ["O", "2i", 0.3542, 0.7207, 0.3547]], "relaxed_in": "r²SCAN+U (U = 3 eV on Cu and 3 eV on W)", "starting_structure": "a measured one from the Crystallography Open Database"}, "measured": ["The measured magnetic order is antiferromagnetic, collinear, doubling the 5.5 Å axis, at 1.5 K, by neutron diffraction, on a polycrystal (Ranjith et al., arXiv:1412.5578, 2014).", "The measured ordered moment of its Cu atoms is 0.65 μB, at 1.5 K, by neutron diffraction, on a polycrystal (Ranjith et al., arXiv:1412.5578, 2014).", "A real order can be non-collinear, or repeat over a longer distance than any of the few arrangements that are calculated.", "An ordered moment that is measured by neutrons includes the orbital part, and in an antiferromagnet is lowered by zero-point fluctuations of the spins, while a calculated one is the spin within a sphere."], "ground_state": {"method": "r²SCAN+U", "program": "dft", "energy_above_hull_meV_per_atom": 0}, "notes_on_the_results": {"notes": ["By their coarse meshes of k-points, the list's energies can be several meV off.", "Spins are parallel out to 4.99 Å, and opposed in all of the Cu–Cu pairs at 5.46 Å and in all at 5.75 Å. The spins form alternating (010) layers, 4.8 Å apart.", "This is the lowest state found from nine collinear starts. The list's distances and energies, per Cu, are from rougher runs with fewer k-points, on the structure relaxed from parallel spins. With the full k-points, and relaxed only where that promised a gain, this state lies 1.3 meV per Cu below parallel spins. Relaxing this order promised next to no gain, so its structure is the one to which the parallel start relaxed. The list leaves out further states, from −0.8 up.", "The electrons with a U may settle in several states, and this is the lowest that a search found in this cell."]}}